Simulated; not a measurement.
{"formula": "Pt2PdGe", "space_group": "Fmmm", "property": "electric field gradients and quadrupole couplings", "method": {"name": "r²SCAN", "program": "our DFT code", "known_error": "These runs use's own PAW data, which differ from the ground state's."}, "notes": ["The gradients are for atoms at rest. Vzz is the tensor's principal value of largest size. A coupling is the size of eQVzz/h, for the isotope's tabulated quadrupole moment Q (Stone, IAEA, INDC(NDS)-0833, 2021). A site's number counts its element's sites in the structure's order.", "Spin–orbit coupling is left out, which can move the gradients at and beside Pt. In our tests it moved some heavy elements' by next to nothing, and Bi's in Bi₂Se₃ by over half."], "caution": "Some of these results are doubtful; see the notes after them.", "structure": {"cell": {"a": 7.703, "b": 7.802, "c": 8.038}, "sites": [["Pt", "8f", 0.25, 0.25, 0.25], ["Pt", "8h", 0, 0.1935, 0], ["Pd", "8g", 0.311, 0, 0], ["Ge", "8i", 0, 0, 0.2463]], "relaxed_in": "r²SCAN", "starting_structure": "a calculated one from the Alexandria database"}, "values": {"sites": {"Pt1": {"Vzz_1e21_V_per_m2": -18.2, "asymmetry": 0.14, "Vzz_axis": "along c"}, "Pt2": {"Vzz_1e21_V_per_m2": -17.4, "asymmetry": 0.36, "Vzz_axis": "along a"}, "Pd": {"Vzz_1e21_V_per_m2": -7.34, "asymmetry": 0.88, "isotope": "105Pd", "quadrupole_coupling_size_MHz": 117, "highest_NQR_line_MHz": 31.6}, "Ge": {"Vzz_1e21_V_per_m2": -6.36, "asymmetry": 0.2, "isotope": "73Ge", "quadrupole_coupling_size_MHz": 30.1, "highest_NQR_line_MHz": 5.01}}}, "ground_state": {"method": "r²SCAN", "program": "our DFT code", "energy_above_hull_meV_per_atom": 9, "magnetic_order": "none"}, "notes_on_the_results": {"notes": ["By Löwdin's projections in our DFT code, Pt1's d orbitals hold 9.04 electrons, and dxy + dx²−y² − (dxz + dyz)/2 − dz² is −0.05, with z along the axis of Vzz; Pt2's d orbitals hold 9.04 electrons, and dxy + dx²−y² − (dxz + dyz)/2 − dz² is −0.11, with z along the axis of Vzz. These counts move charge from anions to cations, so they compare only between sites with like neighbours, and to about 0.03 electron. A positive imbalance makes Vzz more positive, but uneven p orbitals, which aren't counted, often outweigh it.", "The gradient at Pt1, Pt2 and Pd is what is left of large parts that cancel. In our repeats of gradients over 0.3 × 10²¹ V/m² that passed our other checks, our DFT code's and VASP's sizes differed by over a quarter at 3 of 36 sites of Pd.", "At Pd and Ge, a coarser mesh of k-points may change the gradient by up to a quarter, or by 0.04 × 10²¹ V/m² where it is small.", "We haven't compared a gradient at Pt1 and Pt2 with measurement, so the known error doesn't cover it.", "Where the asymmetry is near 1, Vzz's sign and axis say little."]}, "run_times": {"this_property": ["Our DFT code, r²SCAN single point with electric field gradients (8 atoms, 15×15×15 k-mesh): 97 s on 4 vCPUs (Intel Xeon).", "Our DFT code, r²SCAN single point with electric field gradients on a coarser k-mesh as a check (8 atoms, 12×12×12 k-mesh): 53 s on 4 vCPUs (Intel Xeon).", "Our DFT code, r²SCAN single point (8 atoms, 9×9×9 k-mesh): 31 s on 4 vCPUs (AMD EPYC).", "Together these used 12 vCPU-minutes."]}}